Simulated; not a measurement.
{"formula": "NaIr3B2", "space_group": "P6/mmm", "property": "relaxed structure and formation energy", "method": {"name": "r²SCAN", "program": "our DFT code", "known_error": "On alloys and other crystals with few anions or none in our tests, it missed measured formation enthalpies by 0.05 eV per atom and volumes by 1.5% on average. Its competing phases and elements may have used any of our builds. Put on one zero, their energies agreed within 0.13 meV per atom in nine of ten, but about one magnetic run in fifty ended in another state."}, "notes": ["A learned potential took the relaxation's first steps, and DFT finished it. No distortion of lower symmetry was looked for, except any that an order of spins or orbitals brings, so the crystal may be unstable against one.", "The values with spin–orbit coupling rest on a further run, with no atom moved. All the others leave it out. In our tests on six compounds, our DFT code and VASP differed by 0.01 eV per atom on average in the coupling's effect on the formation energy.", "The hull is built from a list of measured and predicted phases of these elements, in the same method. Most of those were relaxed by a learned potential and then loosely by DFT, which in a few left the potential's cell as it was.", "In our tests the cohesive energies of 22 transition metals missed by 0.4 eV per atom on average, and a compound carries its elements' errors in proportion.", "The states at the Fermi level are averaged over about 0.1 eV.", "The formation energy is relative to bcc Na, fcc Ir and α-rhombohedral B.", "Our list of phases has no other structure of this formula, so none was compared."], "values": {"formation_energy_eV_per_atom": -0.323, "energy_above_hull_meV_per_atom": 14, "cohesive_energy_eV_per_atom": 6.13, "band_gap_eV": 0.0, "states_at_fermi_level_per_eV_per_atom": 0.36, "unenhanced_sommerfeld_coefficient_mJ_per_K2_per_mol_of_atoms": 0.85, "density_g_per_cm3": 13.22, "volume_Å3_per_atom": 13.01, "magnetic_order": "none", "formation_energy_with_spin_orbit_eV_per_atom": -0.305, "band_gap_with_spin_orbit_eV": 0.0, "states_at_fermi_level_with_spin_orbit_per_eV_per_atom": 0.38, "dimensions_of_bonding": 3, "is_polar": false, "nearest_neighbours_Å": {"Ir–B": 2.16, "Na–Na": 2.85}, "neighbours": {"Na": "2 Na at 2.85 Å (180° apart) and 12 Ir at 3.15 Å", "Ir": "4 B at 2.16 Å, 6 Ir (4 at 2.81 and 2 at 2.85 Å) and 4 Na at 3.15 Å", "B": "6 Ir at 2.16 Å [BIr₆ trigonal prism]"}, "lowest_mixture_of_other_formulas": [{"formula": "Na10Ir19B16", "space_group": "I-43m", "share_of_atoms": 0.75, "formation_energy_eV_per_atom": -0.395, "structure_is_by_analogy": true}, {"formula": "Ir2B", "space_group": "P2_1/m", "share_of_atoms": 0.2, "formation_energy_eV_per_atom": -0.202, "structure_is_from": "our own calculations"}, {"formula": "Ir", "share_of_atoms": 0.05}], "energy_above_that_mixture_meV_per_atom": 14}, "structure": {"cell": {"a": 5.628, "c": 2.845}, "sites": [["Na", "1a", 0, 0, 0], ["Ir", "3g", 0.5, 0, 0.5], ["B", "2c", "1/3", "2/3", 0]], "relaxed_in": "r²SCAN", "before_relaxation": {"source": "a calculated one, made by putting other elements into a structure from the Materials Project or the Crystallography Open Database and relaxing it with the learned potential PET-OMat", "space_group": "P6/mmm", "cell": {"a": 5.69, "c": 2.85}, "sites": [["Na", "1a", 0, 0, 0], ["Ir", "3g", 0.5, 0, 0.5], ["B", "2c", "1/3", "2/3", 0]]}}, "notes_on_the_results": {"notes": ["The relaxed crystal is itself among the listed phases, one from Alexandria.", "No lower state came from starting with parallel spins."]}, "run_times": {"relaxation_and_ground_state": ["The learned potential PET-MAD, first guess at the structure, which DFT may not use (6 atoms): 10 s on 4 vCPUs (AMD EPYC).", "Our DFT code, r²SCAN single point, 5 runs (6 atoms): from 3 s (128 k-points, spin-polarised) to 4 s (588 k-points, spin-polarised, light settings) on 4 vCPUs (AMD EPYC), summing to 18 s.", "Our DFT code, r²SCAN relaxation (6 atoms, 637 k-points, 5 steps): 6 s on 4 vCPUs (AMD EPYC).", "Our DFT code, r²SCAN relaxation (6 atoms, 1,377 k-points, 4 steps): 6 s on 16 vCPUs (Intel Xeon).", "Our DFT code, r²SCAN single point with band energies (6 atoms, 686 k-points, bands at 242 k-points): 6 s on 4 vCPUs (AMD EPYC).", "Our DFT code, r²SCAN single point with density of states (6 atoms, 250 k-points, 2,000-point k-mesh for the density of states): 4 s on 4 vCPUs (AMD EPYC).", "Our DFT code, r²SCAN+SOC single point with density of states (6 atoms, 250 k-points, 2,000-point k-mesh for the density of states): 6 s on 16 vCPUs (AMD EPYC).", "Together these used 6.1 vCPU-minutes."]}}